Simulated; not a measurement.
{"formula": "La2(CN2)NI", "space_group": "Cmmm", "property": "spin–orbit splittings at the band edges", "method": {"name": "r²SCAN with spin–orbit coupling", "program": "dft", "known_error": "In our tests on 11 semiconductors with no atom heavier than tellurium, r²SCAN's split-off energies were typically 5% under the measured ones (in Carrier and Wei, arXiv:cond-mat/0403409), while its gaps are usually too narrow, and its spin splittings have had only one test against measurement (Sakano et al., arXiv:1205.3005)."}, "notes": ["The bands, and so the gap, were made self-consistent with spin–orbit coupling, with no atom moved.", "The crystal has an inversion, which with time reversal keeps every level twofold, so no band's spins are split.", "Coordinates of k are in the reciprocal axes of the conventional cell.", "The remaining notes are on the crystal's structure and ground state.", "The gap in r²SCAN is typically 20 to 30% too narrow, by our tests."], "values": {"r²SCAN_gap_without_the_coupling_eV": 1.89, "r²SCAN_gap_with_the_coupling_eV": 1.89, "valence_top_at": "zone-boundary point k = (0, 0, 0.5)", "conduction_bottom_at": "zone-boundary point k = (0, 1, 0)", "valence_spin_splitting_meV": 0, "valence_spin_splitting_coefficient_α_eV_Å": 0, "conduction_spin_splitting_meV": 0, "conduction_spin_splitting_coefficient_α_eV_Å": 0}, "structure": {"cell": {"a": 9.835, "b": 13.999, "c": 4.022}, "sites": [["La", "4g", 0.2233, 0, 0], ["La", "4j", 0, 0.3662, 0.5], ["C", "4e", 0.25, 0.25, 0], ["N", "4h", 0.3494, 0, 0.5], ["N", "8p", 0.1756, 0.3209, 0], ["I", "4j", 0, 0.1293, 0.5]], "relaxed_in": "r²SCAN", "starting_structure": "a calculated one, made by putting other elements into a structure from the Materials Project or the Crystallography Open Database and relaxing it with the learned potential PET-OMat"}, "ground_state": {"method": "r²SCAN", "program": "dft", "energy_above_hull_meV_per_atom": 0, "magnetic_order": "none"}, "notes_on_the_results": {"notes": ["Without the coupling, neither edge is a threefold level that lies clear of the other bands, so no split-off energy is given."]}, "run_times": {"this_property": ["r²SCAN+SOC single point with band energies (14 atoms, 40 k-points, with a search for the band edges over many further k-points): 13 s on 16 vCPUs (AMD EPYC)."]}}